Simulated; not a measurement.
{"title": "CH₃* → CH₂* + H*, at two neighbouring atoms of a step's edge (Si–CH₃ and bare Si) on otherwise H-covered 4H-SiC(000-1) with bilayer steps", "sort": "decomposition of an adsorbed fragment", "process": "epitaxy on 4H-SiC from the vapour, or its doping, pretreatment or contamination", "equation": "CH₃* → CH₂* + H*", "surface": "H-covered 4H-SiC(000-1) with bilayer steps: the face that ends in C, with a strip of the top bilayer, four zigzag chains wide, that runs along ⟨11-20⟩ and repeats every eight. The slab is two atomic layers thinner between the strips. The site is at the edge that ends in atoms with one dangling bond each. At the other edge, a top atom of Si is bonded to the lower terrace, and one of C bears two H. The terraces are far narrower than an off-axis wafer's, and only one of the polytype's two sorts of bilayer is on top. Each dangling bond bears H, except at the reacting site. The site is two neighbouring atoms of a step's edge (Si and Si), of which the first bears CH₃ and the second nothing. What it costs to uncover a site isn't counted. In the equation, * marks a group on the surface.", "series": [{"series": "decomposition of an adsorbed fragment, as the face changes (reaction: CH₃* → CH₂* + H*; crystal: 4H-SiC; cover of the other sites: H; other atom's group: nothing)", "what_changes": "the face", "here": "(000-1) with bilayer steps, at two neighbouring atoms of a step's edge (Si–CH₃ and bare Si)"}, {"series": "decomposition of an adsorbed fragment, as the reaction changes (crystal: 4H-SiC; face: (000-1) with bilayer steps; cover of the other sites: H; site: two neighbouring atoms of a step's edge; other atom's group: nothing)", "what_changes": "the reaction", "here": "CH₃* → CH₂* + H*, at two neighbouring atoms of a step's edge (Si–CH₃ and bare Si)"}], "method": {"slab": "The slab has 6 atomic layers, and was built at the bulk's r²SCAN+rVV10 lattice constants. Its lowest two layers are held, as is the underside's ending of H. The top's reconstruction and cover were chosen, and weren't tested against others. For this record DFT relaxed all but the 96 held atoms of the slab's 234 (Si₈₀C₈₁H₇₃), in a periodic cell of 12.30 by 21.30 Å at 90° (2.62 nm²) that is 22.5 Å high.", "dft": "Plane-wave PAW DFT in our DFT code, with a cutoff of 510 eV (around which the plane waves fade out), the single k-point (0.25, 0.25), Gaussian smearing of 0.02 eV and a dipole correction. Structures were converged on r²SCAN+rVV10's own forces, to 0.03 eV/Å unless a doubt says otherwise, by our optimiser, in which a learned potential only chooses the next point. Each energy is then a single point with a search for lower electronic states, magnetic ones included. The values in HSE06-D3(BJ), rev-vdW-DF2, RPBE and ωB97M-V are such single points on r²SCAN+rVV10's structures, and not those methods' own minima or saddles. RPBE has no dispersion term, so can put a state that dispersion binds, as it does a large adsorbed molecule, far too high.", "search": "Paths were searched with the potential PET-MAD (PET-MAD-S 1.6, learned from r²SCAN without spin), with D3(BJ) added. From 1 choice of reacting atoms it relaxed 95 poses with the bonds half made, tried to climb from 1 of them to saddles, and drove the bonds from 10 other starts, and found 10 paths, repeats included. One of the lowest paths was then tried in DFT. Each saddle has a negative curvature in DFT, and was followed down on both sides. A lower path, or another reaction altogether, may exist.", "clusters": "A value “on a cluster” is the slab's in ωB97M-V, plus the named method's less ωB97M-V's on C4H13Si2, which is cut from each structure around the reacting atoms, with H on its 8 cut bonds. A gas is its own cluster. Those runs are our DFT code's, all-electron and scalar-relativistic, with the functionals in x2c-TZVPPall with added diffuse functions, and with no counterpoise correction. CCSD(T) is on restricted Hartree–Fock orbitals, with a frozen core and frozen natural orbitals, in x2c-TZVPPall, and MP2 adds the step to x2c-QZVPPall with diffuse functions, without extrapolating. Whatever the cluster leaves out, such as most of a molecule's binding by dispersion, stays the hybrid's. As a test of the cut, the change from r²SCAN+rVV10 to ωB97M-V in the barrier differs by 0.01 eV between cluster and slab, or 0% of that value.", "zero_point_terms": "They are harmonic, from the vibrations of 12 atoms at and around the reacting bonds, with all the others held. Each is for r²SCAN+rVV10's own states, and needn't suit a method whose value is between others."}, "known_errors": ["This sort of step missed our check against measurements. Against a barrier that we estimated from the measured lifetime of SiH₃ on Si(001) and an assumed prefactor, with zero-point terms added and the lowest of our mechanisms, r²SCAN+rVV10 was 0.34 eV too low (36% of its size). On the same structures the error was 0.34 eV (37%) in HSE06-D3(BJ), 0.53 eV (56%) in rev-vdW-DF2, 0.40 eV (43%) in RPBE.", "In 94 random steps of this kind, a second search with two to four times the tries found a path more than 0.1 eV lower, or one with no barrier, in 6, where barriers averaged 1.0 eV. Six slower ones hadn't ended, and neither search can find a mechanism that wasn't among its routes.", "On our structures, mostly of non-metals, VASP's single points repeated 133 of r²SCAN+rVV10's barriers to 0.008 eV on average (1% of their mean size), and 159 reaction energies to 0.012 eV (1%). A finer k-mesh moved such values by under 0.01 eV on average (under 1%), and by 0.17 eV at most.", "Energies are electronic ones, extrapolated to no smearing, with no zero-point, thermal or entropy terms and no spin–orbit coupling. They hold for this slab and coverage, and the slab's size wasn't varied for this case."], "reacting_bonds": {"site_and_mechanism": "the group's H moves to a surface Si atom that is two bonds from its site", "bonds_to_form": ["H234–Si18"], "bonds_to_break": ["C231–H234"]}, "outcome": "One saddle was found on the path.", "values": [{"quantity": "barrier", "definition": "The energy of the saddle less that of the surface before the step.", "eV": {"r²SCAN+rVV10": 1.4, "CCSD(T) on a cluster": 1.54, "HSE06-D3(BJ)": 1.43, "rev-vdW-DF2": 1.34, "RPBE": 1.41, "ωB97M-V": 1.52}, "agreement": "The slab's 4 methods with dispersion span 0.18 eV, or 13% of r²SCAN+rVV10's value.", "zero_point_term_to_add_eV": {"r²SCAN+rVV10": -0.17}}, {"quantity": "reverse barrier", "definition": "The energy of the saddle less that of the path's end.", "eV": {"r²SCAN+rVV10": 0.93, "CCSD(T) on a cluster": 1.11, "HSE06-D3(BJ)": 0.93, "rev-vdW-DF2": 0.76, "RPBE": 0.8, "ωB97M-V": 1.11}, "agreement": "The slab's 4 methods with dispersion span 0.35 eV, or 38% of r²SCAN+rVV10's value.", "zero_point_term_to_add_eV": {"r²SCAN+rVV10": -0.05}}, {"quantity": "reaction energy", "definition": "The energy of the path's end less that of the surface before the step. It's negative where the step releases energy. The product is the minimum in which this path ends, and may not be the lowest.", "eV": {"r²SCAN+rVV10": 0.47, "CCSD(T) on a cluster": 0.43, "HSE06-D3(BJ)": 0.5, "rev-vdW-DF2": 0.58, "RPBE": 0.61, "ωB97M-V": 0.4}, "agreement": "The slab's 4 methods with dispersion agree on the sign, and span 0.18 eV, or 38% of r²SCAN+rVV10's value. RPBE, without dispersion, has the same sign as r²SCAN+rVV10.", "zero_point_term_to_add_eV": {"r²SCAN+rVV10": -0.12}}], "rate_constants": {"about": "log₁₀ of rates in s⁻¹ over one saddle at one site, by harmonic transition-state theory. Each takes its method's energies, and r²SCAN+rVV10's quantum vibrations of the atoms that the zero-point terms cover, with those under 50 cm⁻¹ raised to that. The spread is that of the methods with dispersion. It isn't the whole error, since tunnelling, other paths, anharmonic motion and the other atoms' entropy are left out. None is given where a barrier is too low for the theory, or from a molecule that the method binds by under 3kT. They haven't been checked against measurements, and aren't rates of growth or etching.", "tables": [{"of": "From the surface before the step over the saddle.", "rates": [{"celsius": 1100, "log10_per_second": {"r²SCAN+rVV10": 8.3, "CCSD(T) on a cluster": 7.8, "HSE06-D3(BJ)": 8.2, "rev-vdW-DF2": 8.5, "RPBE": 8.3, "ωB97M-V": 7.9}, "spread_in_decades": 0.7}, {"celsius": 1350, "log10_per_second": {"r²SCAN+rVV10": 9.1, "CCSD(T) on a cluster": 8.6, "HSE06-D3(BJ)": 9.0, "rev-vdW-DF2": 9.2, "RPBE": 9.0, "ωB97M-V": 8.7}, "spread_in_decades": 0.6}, {"celsius": 1600, "log10_per_second": {"r²SCAN+rVV10": 9.6, "CCSD(T) on a cluster": 9.2, "HSE06-D3(BJ)": 9.5, "rev-vdW-DF2": 9.8, "RPBE": 9.6, "ωB97M-V": 9.3}, "spread_in_decades": 0.6}]}, {"of": "Backwards from the path's end over the saddle.", "rates": [{"celsius": 1100, "log10_per_second": {"r²SCAN+rVV10": 9.5, "CCSD(T) on a cluster": 8.8, "HSE06-D3(BJ)": 9.5, "rev-vdW-DF2": 10.1, "RPBE": 10.0, "ωB97M-V": 8.8}, "spread_in_decades": 1.3}, {"celsius": 1350, "log10_per_second": {"r²SCAN+rVV10": 10.0, "CCSD(T) on a cluster": 9.4, "HSE06-D3(BJ)": 10.0, "rev-vdW-DF2": 10.5, "RPBE": 10.4, "ωB97M-V": 9.4}, "spread_in_decades": 1.1}, {"celsius": 1600, "log10_per_second": {"r²SCAN+rVV10": 10.4, "CCSD(T) on a cluster": 9.9, "HSE06-D3(BJ)": 10.4, "rev-vdW-DF2": 10.8, "RPBE": 10.7, "ωB97M-V": 9.9}, "spread_in_decades": 0.9}]}]}, "states": {"about": "All of these are r²SCAN+rVV10's, unless a key names another method. An atom's number is its place in the cell, and a bonded neighbour is any atom within about 1.3 times the sum of the covalent radii, which at a saddle can be a mere contact. Energies count from the surface before the step, with any arriving gas far away. An imaginary wavenumber is from DFT's curvature along a direction that the optimiser's model gave, so its size is a lower limit. Stiff vibrations are the harmonic ones above 1300 cm⁻¹, of the atoms around the reacting bonds alone. Atoms' moments are Hirshfeld's. A slab's gap and edges are those of the whole thin slab at its k-points, surface states and underside included, so they aren't the material's own. Those points omit Γ, so they can overstate even the slab's gap, and serve only to compare states. The dipole is the whole cell's, and is positive where its positive end is on top.", "in_order": [{"state": "the surface before the step", "is": "a minimum", "energy_eV": 0.0, "lengths_Å": {"H234–Si18": 3.21, "C231–H234": 1.09}, "stiff_vibrations_per_cm": [1444, 1457, 3007, 3015, 3016, 3089, 3132], "bonded_neighbours_Å": {"Si18": "C1 1.87, C2 1.87, C46 1.88", "C231": "H232 1.09, H234 1.09, H233 1.10, Si19 1.89", "H234": "C231 1.09"}, "bader_charges_e": {"Si18": 2.14, "C231": -0.72, "H234": -0.01}, "moments_muB": {"cell": 1.0, "Si18": 0.57}, "gap_eV": {"r²SCAN+rVV10": 1.86, "HSE06-D3(BJ)": 2.3}, "band_edges_from_the_vacuum_eV": {"r²SCAN+rVV10": {"highest_filled": -3.72, "lowest_empty": -1.86}, "HSE06-D3(BJ)": {"highest_filled": -4.02, "lowest_empty": -1.72}}, "dipole_e_Å": 2.51}, {"state": "the path's start", "is": "a minimum", "energy_eV": 0.0, "lengths_Å": {"H234–Si18": 3.15, "C231–H234": 1.09}}, {"state": "the saddle", "is": "a saddle", "energy_eV": 1.4, "lengths_Å": {"H234–Si18": 1.71, "C231–H234": 1.64}, "angles_deg": {"C231–H234–Si18": 130}, "imaginary_wavenumber_per_cm": 1511, "stiff_vibrations_per_cm": [1366, 1392, 3000, 3008, 3068, 3165], "bonded_neighbours_Å": {"Si18": "H234 1.71, C2 1.86, C1 1.88, C46 1.89", "C231": "H232 1.09, H233 1.09, Si19 1.87", "H234": "Si18 1.71"}, "bader_charges_e": {"Si18": 2.55, "C231": -0.82, "H234": -0.36}, "moments_muB": {"cell": 1.0, "C231": 0.43, "Si18": 0.23}, "gap_eV": {"r²SCAN+rVV10": 1.62, "HSE06-D3(BJ)": 2.17}, "dipole_e_Å": 2.52}, {"state": "the path's end", "is": "a minimum", "energy_eV": 0.47, "lengths_Å": {"H234–Si18": 1.5, "C231–H234": 3.13}, "stiff_vibrations_per_cm": [1383, 2130, 3002, 3007, 3103, 3193], "bonded_neighbours_Å": {"Si18": "H234 1.50, C1 1.87, C2 1.87, C46 1.88", "C231": "H232 1.09, H233 1.09, Si19 1.85", "H234": "Si18 1.50"}, "bader_charges_e": {"Si18": 2.88, "C231": -0.82, "H234": -0.71}, "moments_muB": {"cell": 1.0, "C231": 0.7}, "gap_eV": {"r²SCAN+rVV10": 2.05, "HSE06-D3(BJ)": 2.72}, "dipole_e_Å": 2.51}]}, "structures": {"about": "Positions in Å of the reacting groups and the atoms that hold them, with the vacuum along +z. The slab is periodic in its plane, so two bonded atoms may be printed a cell apart. The minima and saddles are r²SCAN+rVV10's.", "the path's start": "C1 1.53 9.74 13.13; C2 4.61 9.75 13.13; Si18 3.07 8.89 12.50; Si19 6.15 8.85 12.57; C46 3.07 8.88 10.62; C231 6.11 7.25 13.57; H232 6.91 6.53 13.38; H233 6.21 7.58 14.61; H234 5.15 6.73 13.50", "the saddle": "C1 1.56 9.69 13.14; C2 4.62 9.87 13.11; Si18 3.15 8.89 12.52; Si19 6.09 8.88 12.55; C46 3.09 8.87 10.64; C231 5.58 7.30 13.42; H232 5.85 6.28 13.16; H233 5.48 7.43 14.50; H234 3.99 7.51 13.09", "the path's end": "C1 1.53 9.74 13.12; C2 4.61 9.74 13.12; Si18 3.07 8.88 12.51; Si19 6.15 8.85 12.56; C46 3.07 8.87 10.63; C231 6.15 7.21 13.42; H232 7.06 6.72 13.75; H233 5.23 6.74 13.76; H234 3.05 7.47 13.03"}, "run_times": ["relaxations with the learned potential PET-MAD and D3(BJ) (234 atoms): 60 s on 8 vCPUs (AMD EPYC).", "search for the step's paths with the learned potential PET-MAD and D3(BJ) (234 atoms): 670 s on 16 vCPUs (AMD EPYC).", "r²SCAN+rVV10 relaxation in our DFT code, with the learned potential PET-MAD choosing the steps (234 atoms): 260 s on 16 vCPUs (AMD EPYC).", "r²SCAN+rVV10 single point in our DFT code, with a search for lower electronic states, 4 runs (234 atoms): 193 to 281 s each on 16 vCPUs (AMD EPYC).", "r²SCAN+rVV10 search for saddles and their ends in our DFT code, with the learned potential PET-MAD choosing the steps (234 atoms): 1,781 s on 16 vCPUs (AMD EPYC).", "rev-vdW-DF2 single point in our DFT code, with a search for lower electronic states (234 atoms): 114 s on 16 vCPUs (AMD EPYC).", "RPBE single point in our DFT code, with a search for lower electronic states (234 atoms): 105 s on 16 vCPUs (AMD EPYC).", "HSE06-D3(BJ) single point in our DFT code, with a search for lower electronic states (234 atoms): 31 s on one H200.", "ωB97M-V single point in our DFT code, with a search for lower electronic states (234 atoms): 84 s on one H200.", "rev-vdW-DF2 single points on 2 structures in our DFT code, with a search for lower electronic states (234 atoms): 274 s on 16 vCPUs (AMD EPYC).", "RPBE single points on 2 structures in our DFT code, with a search for lower electronic states (234 atoms): 201 s on 16 vCPUs (AMD EPYC).", "HSE06-D3(BJ) single points on 2 structures in our DFT code, with a search for lower electronic states (234 atoms): 49 s on one H200.", "ωB97M-V single points on 2 structures in our DFT code, with a search for lower electronic states (234 atoms): 197 s on one H200.", "r²SCAN+rVV10 force constants by finite differences in our DFT code, 3 runs (234 atoms): 1,812 to 2,266 s each on 16 vCPUs (AMD EPYC).", "single points of a molecule or a capped cluster in HSE06-D3(BJ), ωB97M-V, r²SCAN+rVV10, in a triple-zeta basis, in our DFT code, 3 runs (19 atoms): 17 to 23 s each on 8 vCPUs (AMD EPYC).", "CCSD(T) of a molecule or a capped cluster in a triple-zeta basis, with MP2 in a quadruple-zeta one, in our DFT code, 3 runs (19 atoms): 123 to 166 s each on 16 vCPUs (AMD EPYC, Intel Xeon)."]}